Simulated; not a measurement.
{"formula": "Y3Mg4Ag", "space_group": "P4/mmm", "property": "a calculation that gave no result", "of": {"calculation": "magnetocrystalline anisotropy", "settings": {"functional": "r2SCAN", "self-consistent": false}}, "method": {"name": "magnetocrystalline anisotropy, for the crystal as relaxed in r²SCAN", "program": "dft"}, "caution": "The crystal's structure or ground state is in some doubt; see the notes after the results.", "structure": {"cell": {"a": 3.635, "c": 15.277}, "sites": [["Y", "1a", 0, 0, 0], ["Y", "2g", 0, 0, 0.2629], ["Mg", "2h", 0.5, 0.5, 0.1319], ["Mg", "2h", 0.5, 0.5, 0.4023], ["Ag", "1b", 0, 0, 0.5]], "relaxed_in": "r²SCAN", "starting_structure": "a calculated one from the Alexandria database"}, "ground_state": {"method": "r²SCAN", "program": "dft", "energy_above_hull_meV_per_atom": 73, "magnetic_order": "ferromagnetic", "kind_of_order_is_decided_in_this_method": false}, "notes_on_the_results": {"notes": ["The anisotropy is not settled, since the spins' response to spin–orbit coupling could not be solved.", "The remaining notes are on the crystal's structure and ground state.", "The magnetic order is undecided, since the lowest states are too close to rank with confidence. DFT often gives a metal weak moments that the real one lacks, so this one's may not be real."]}, "run_times": {"this_calculation": ["r²SCAN single point with force-theorem magnetic anisotropy, stopped by an error (8 atoms, 200 k-points, spin-polarised): 25 s on 16 vCPUs (AMD EPYC)."]}}